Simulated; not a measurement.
{"formula": "Ba3Rh4Ga4", "space_group": "I-43m", "property": "optical response and colour of a metal", "method": {"name": "r²SCAN", "program": "dft", "known_error": "In our tests on 21 metals, its reflectance near 633 nm missed the measured one by 4 percentage points in the median, but by 19 to 28 in copper, TiN and AuAl₂, and in an earlier test by 38 in VN."}, "notes": ["The spectrum is that of independent particles, without local fields or spin–orbit coupling. The free electrons' damping isn't calculated, but taken as 0.1 eV. The transitions between bands are smeared by 0.1 eV, and their lifetimes, which would smooth peaks and dips, are left out.", "A reflectance is a flat surface's at normal incidence, and the colour is that of its mirror reflection in daylight. They and ε are means over polarisations. The film is free-standing and has that mean ε, and the sunlight is AM1.5G. The sphere is far smaller than the wavelength, and a value for a range is a mean over photon energy. The dip is the lowest clear local minimum from 390 to 750 nm, and its place is only rough.", "The lowest plasmon is taken as the first energy at which ε₁ rises through zero with an ε₂ under 2, or under 5 if that zero is sharp. The strongest peak of energy loss can lie far higher. Over 8 eV ε₁ often grazes zero, so the plasmon can be many eV wide, and another zero could have counted. Its energy hasn't been tested against measurement."], "values": {"unscreened_plasma_energy_of_free_electrons_eV": 3.01, "lowest_plasmon_eV": 10.74, "interband_onset_eV": null, "reflectance_percent": {"450 nm": 48, "550 nm": 41, "633 nm": 55, "650 nm": 57}, "permittivity_at_633_nm": {"ε1": -4.8, "ε2": 12}, "dip_in_reflectance": {"wavelength_nm": 520, "reflectance_percent": 37}, "interband_ε2": {"0.5 eV": 68, "0.75 eV": 44, "1 eV": 16, "1.25 eV": 20, "1.5 eV": 23, "2 eV": 11, "3 eV": 13, "5 eV": 5.8}, "plasmonic_quality_−ε1/ε2_at_633_nm": 0.41, "colour_CIELAB": {"L*": 71, "a*": 13, "b*": -5, "C*": 14}, "sunlight_absorbed_by_an_opaque_piece_percent": 46, "daylight_through_a_10_nm_film_percent": 40, "absorption_of_a_small_sphere_in_water_um2_per_um3": {"400 to 700 nm": 19, "700 to 1350 nm": 6.8}, "mean_interband_ε2_from_800_to_2500_nm": 31}, "structure": {"cell": {"a": 7.895}, "sites": [["Ba", "6b", 0, 0.5, 0.5], ["Rh", "8c", 0.1288, 0.1288, 0.1288], ["Ga", "8c", 0.3117, 0.3117, 0.3117]], "relaxed_in": "r²SCAN", "starting_structure": "a calculated one from the Alexandria database"}, "ground_state": {"method": "r²SCAN", "program": "dft", "energy_above_hull_meV_per_atom": 71, "magnetic_order": "none"}, "notes_on_the_results": {"notes": ["The mean ε₁ first rises through zero at 1.28 eV, but with an ε₂ of 20 that is too damped to count as a plasmon. The lowest zero that is sharp, or has little loss, is the plasmon at 10.74 eV.", "Up to 8 eV, the mean ε₂ of the transitions between bands has local peaks of 24 at 1.6 eV and 15 at 2.8 eV. It is already over 1 at 0.3 eV, the lowest energy that is looked at, so no onset is given. A clear window, in which it stays under 1 just above the plasmon, is looked for only where the plasmon lies under 5 eV.", "Between 0.5 and 5 eV, a small sphere of it in water absorbs with its most prominent peak at 2.08 eV, where its cross-section for each volume is 22 μm² per μm³ and ε is −1.8 + 9.9i. By 5 eV that cross-section has risen further, to 77. The sphere's plasmon needs ε₁ near −3.5 and a small ε₂."]}, "run_times": {"this_property": ["r²SCAN single point with independent-particle optics (11 atoms, 7×7×7 k-mesh, 183 bands, k·p interpolation between the k-points): 1.7 min on 4 vCPUs (AMD EPYC)."]}}